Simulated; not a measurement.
{"formula": "Sc8CuGa2", "space_group": "C2/m", "property": "magnetic ground state among collinear orders", "method": {"name": "r²SCAN", "program": "dft", "known_error": "On metals with no moment on V to Ni or in an f shell in our tests, it told rightly whether a magnet has a net moment or is an antiferromagnet in 4 of 7, gave moments to 7 of 18 that have no magnetic order, and made weak magnets' moments several times too large. Its competing phases and elements may have used any of our builds. Put on one zero, their energies agreed within 0.13 meV per atom in nine of ten, but about one magnetic run in fifty ended in another state."}, "notes": ["The moments are spins alone, and a site's is that within a sphere whose radius is about 0.4 of its atom's shortest bond.", "A label such as Sc1 counts that element's sites, in the structure's order."], "caution": "Some of these results are doubtful; see the notes after them.", "values": {"magnetic_order": "antiferromagnetic", "kind_of_order_is_decided_in_this_method": false, "net_moment_μB_per_formula_unit": 0.0, "site_moments_μB": {"Sc1": [0.19, -0.19], "Sc2": [0.2, -0.2], "Sc3": [0.21, -0.21], "Sc4": [0.06, -0.06]}, "list_of_orders": [{"order": "the ground state's order (spins opposed in all of the Sc1–Sc1 pairs at 3.27 Å, all of the Sc2–Sc2 pairs at 5.36 Å and none at 6.18 Å)", "energy_meV_per_magnetic_atom": -2.2}, {"order": "parallel spins (0.2 μB on only 2/3 of the Sc)", "energy_meV_per_magnetic_atom": 0}, {"order": "spins opposed in none of the Sc2–Sc2 pairs at 5.36 Å and all at 6.18 Å (0.2 μB on only 1/3 of the Sc)", "energy_meV_per_magnetic_atom": 1.9}]}, "structure": {"cell": {"a": 16.936, "b": 4.611, "c": 6.195, "beta": 104.79}, "sites": [["Sc", "4i", 0.0918, 0, 0.4598], ["Sc", "4i", 0.1553, 0, 0.9728], ["Sc", "4i", 0.2921, 0, 0.6923], ["Sc", "4i", 0.4779, 0, 0.2212], ["Cu", "2a", 0, 0, 0], ["Ga", "4i", 0.3152, 0, 0.2624]], "relaxed_in": "r²SCAN", "starting_structure": "a calculated one from the Alexandria database"}, "ground_state": {"method": "r²SCAN", "program": "dft", "energy_above_hull_meV_per_atom": 68}, "notes_on_the_results": {"notes": ["By their coarse meshes of k-points, the list's energies can be several meV off.", "The magnetic order is undecided, since the lowest states are too close to rank with confidence. One of them has a net moment of 1.9 μB per formula unit, and the values are for another. Spins are parallel out to 3.23 Å, and opposed in all of the Sc1–Sc1 pairs at 3.27 Å and in none of the Sc1–Sc3 pairs at 3.32 Å. DFT often gives a metal weak moments that the real one lacks, so this one's may not be real.", "This is the lowest state found from 27 collinear starts. The list's distances and energies, per magnetic atom, are from rougher runs with fewer k-points, on the structure relaxed from parallel spins. With the two compared states relaxed and with the full k-points, this state lies 2.5 meV per magnetic atom below parallel spins. The list leaves out further states, from +2.7 up. The atoms that count as magnetic here are 3/4 of the Sc."]}}